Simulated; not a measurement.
{"formula": "MnIr5", "space_group": "Cm", "property": "magnetic moments under pressure", "method": {"name": "r²SCAN, from cells of slightly less and more volume with the shape and atoms relaxed, at 0 K", "program": "dft", "known_error": "In our tests of r²SCAN on three strongly magnetic metals, the net moment's fall with pressure was within 12% of the measured one in two of them, but three times too small in YFe₂, and in 29 crystals whose d ln m/d ln V was 1 or more, another meta-GGA found no magnetic order in half, and typically differed by a factor of two in the rest."}, "notes": ["The values leave out spin–orbit coupling.", "The remaining notes are on the crystal's structure and ground state.", "r²SCAN can give a metal moments that are too large, or that the real one lacks, and can choose the wrong order."], "caution": "The crystal's structure or ground state is in some doubt; see the notes after the results.", "values": {"log_moment_slope_with_log_volume": 1.07, "hydrostatic_bulk_modulus_GPa": 305}, "structure": {"cell": {"a": 9.884, "b": 2.729, "c": 6.489, "beta": 104.78}, "sites": [["Mn", "2a", 0, 0, 0], ["Ir", "2a", 0.0545, 0, 0.6114], ["Ir", "2a", 0.3325, 0, 0.6725], ["Ir", "2a", 0.3845, 0, 0.278], ["Ir", "2a", 0.662, 0, 0.3288], ["Ir", "2a", 0.7223, 0, 0.9476]], "relaxed_in": "r²SCAN", "starting_structure": "a calculated one from the Alexandria database"}, "ground_state": {"method": "r²SCAN", "program": "dft", "energy_above_hull_meV_per_atom": 60, "magnetic_order": "antiferromagnetic"}, "notes_on_the_results": {"notes": ["With 2% less and more volume (steps of 0.02 in ln V), and the shape and atoms relaxed, in the same magnetic order, the pressure changes by +6.42 and −5.80 GPa, which is a bulk modulus of 305 GPa. Each 1% of volume changes a by 0.30%, b by 0.32% and c by 0.37%, and the angles too.", "The integral of the spin density's size, which is 0.74 μB per atom, changes by −2.22% when squeezed and by +2.06% when stretched, so d ln m/d ln V is 1.07.", "The remaining notes are on the crystal's structure and ground state.", "Another structure of this formula, one from Alexandria in space group P2/m, lies 42 meV per atom below the crystal."]}, "run_times": {"this_property": ["r²SCAN relaxation in a fixed cell, 11 runs (12 atoms, 540 k-points, spin-polarised): from 2.3 min to 3.4 min (both of those: 3 steps) on 16 vCPUs (AMD EPYC), summing to 31 min."]}}